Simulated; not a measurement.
{"formula": "CoRh6Pt5", "space_group": "Immm", "property": "magnetocrystalline anisotropy and orbital moments", "method": {"name": "r²SCAN with spin–orbit coupling, in the projected form, by second variation, summed by tetrahedra", "program": "dft", "known_error": "On 20 ferromagnetic metals in our tests, given their measured structures and orders, it had the measured easy direction for 16 and the anisotropy constant within a factor of two for 10, but another order can reverse its sign. r²SCAN has no unique form for spins that can tilt. On 60 random magnets with small cells, in the DFT code but with smearing, older PAW data and coarser k-meshes, the spin–orbit part in its multicollinear form, which we trust less, differed from the projected form's by a median of 21%, and had the other sign for 6. In the projected form, second variation came within 10% of self-consistent runs for 56 of the 58 of those that had both."}, "notes": ["The anisotropy field is 2K/M, the magnetic hardness is √(K/μ₀M²), and the bound on the energy product is for a coercivity as large as that field.", "The anisotropy is for 0 K, and includes the dipolar energy. We haven't tested the orbital moments against measurements.", "An element's sites are numbered as they come in the structure.", "The remaining notes are on the crystal's structure and ground state.", "r²SCAN puts the magnetic metals Cr, Fe and Co too low in energy beside many of their compounds, so one that has been made can seem unstable, most of all where that element is among its competing phases.", "r²SCAN can give a metal moments that are too large, or that the real one lacks, and can choose the wrong order."], "caution": "Some of these results are doubtful; see the notes after them.", "values": {"anisotropy_constant_MJ_per_m3": 0.51, "anisotropy_energy_meV_per_magnetic_atom": 0.55, "easy_axis": "b", "hard_axis": "a", "direction_is_clear_of_the_k_point_error": true, "anisotropy_field_T": 3.1, "magnetic_hardness_parameter": 1.91, "bound_on_the_energy_product_kJ_per_m3": 35, "spin_magnetisation_T": 0.42, "orbital_moments_μB": {"spins along b": {"Co": 0.041, "Rh1": 0.05, "Rh2": 0.049, "Pt1": 0.032, "Pt2": 0.022, "Pt3": 0.017}, "spins along c": {"Co": 0.057, "Rh1": 0.055, "Rh2": 0.044, "Pt1": 0.05, "Pt2": 0.024, "Pt3": 0.008}}}, "structure": {"cell": {"a": 3.851, "b": 7.692, "c": 11.542}, "sites": [["Co", "2a", 0, 0, 0], ["Rh", "4h", 0, 0.2603, 0.5], ["Rh", "8l", 0, 0.2449, 0.1651], ["Pt", "2d", 0.5, 0, 0.5], ["Pt", "4i", 0, 0, 0.3373], ["Pt", "4j", 0.5, 0, 0.1642]], "relaxed_in": "r²SCAN", "starting_structure": "a calculated one from the Alexandria database"}, "ground_state": {"method": "r²SCAN", "program": "dft", "energy_above_hull_meV_per_atom": 21, "magnetic_order": "ferromagnetic"}, "notes_on_the_results": {"notes": ["Spin–orbit coupling is added to the collinear state by second variation. In r²SCAN the spin moments within atomic spheres are Co 2.35, Rh1 0.54, Rh2 0.48, Pt1 0.30, Pt2 0.19, Pt3 0.20 μB. The magnetic atoms are taken to be those of Co.", "The easiest direction is b. Spins along c cost 0.55 meV per magnetic atom more, and along a, the hardest, 2.95. The barrier between the first two is K = 0.51 MJ/m³, to within about 0.12 from the k-points and how they are summed.", "In meV per magnetic atom, the energy along c less that along b is made of +0.44 from spin–orbit coupling in second variation with smearing, +0.10 from removing the smearing and +0.01 from the dipolar fields between the atoms (without a sample's shape). Half the change in each element's spin–orbit energy is Co +0.01, Rh −1.07, Pt +1.23. That splits what two elements cause together equally between them, and would add up to the first part if second order were exact. Here the shares add up to +0.17, which is far from it, so they are at best a rough guide to which element causes the anisotropy.", "Orbital moments are means over a site's atoms, projected on orthogonalised (Löwdin) atomic orbitals, in second variation, and positive where parallel to the atom's spin.", "The elements' parts nearly cancel, so second variation may be far off a self-consistent result.", "The dipolar part is summed over the spin density of the run without spin–orbit coupling. It leaves out each atom's field on itself, taking an atom to be all the points that lie nearest to it.", "In its projected form, r²SCAN sees the spin density only along the direction that is being tested, so a tilt of the spins away from that direction has no exchange field.", "The finest k-mesh has 10,125 points. The directions' energies are summed on it by tetrahedra, which have no smearing but converge more slowly with the k-mesh. The density, the spin and orbital moments and the elements' shares have a Gaussian smearing of 0.1 eV. The PAW data and the cutoff, of 627 eV, are the defaults of the DFT code."]}, "run_times": {"this_property": ["r²SCAN single point (12 atoms, 375 k-points, spin-polarised): 47 s on 8 vCPUs (Intel Xeon).", "NumPy and SciPy, dipolar sum over the spin density: 6 s on 8 vCPUs (Intel Xeon).", "r²SCAN single point with force-theorem magnetic anisotropy, continued from the converged state, 2 runs (12 atoms, 375 k-points, spin-polarised): 6.7 min (3,000-point k-mesh for the non-self-consistent bands) and 14 min (10,125-point k-mesh for the non-self-consistent bands) on 8 vCPUs (Intel Xeon).", "Together these used 2.9 vCPU-hours."]}}